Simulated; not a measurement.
{"formula": "Y3HfCo8", "space_group": "R3m", "property": "electric field gradients and quadrupole couplings", "method": {"name": "r²SCAN", "program": "dft", "known_error": "In our tests on 74 crystals, none a known magnet or with a U, 83 quadrupole couplings lay typically 10% from the measured ones, but small ones can be far off, and in four salts with nearly degenerate d orbitals Fe's Mössbauer splittings were mostly 1.6 to 3 times too large."}, "notes": ["The gradients are for atoms at rest. Vzz is the tensor's principal value of largest size. A coupling is the size of eQVzz/h, for the isotope's tabulated quadrupole moment Q (Stone, IAEA, INDC(NDS)-0833, 2021). A site's number counts its element's sites in the structure's order.", "Spin–orbit coupling is left out, which can move the gradients at and beside Hf. In our tests it moved some heavy elements' by next to nothing, and Bi's in Bi₂Se₃ by over half.", "The gradients are those of the magnetic state, whose order, uneven filling of the orbitals or slight distortion can give a site a gradient or an asymmetry that the structure's symmetry forbids. Where it makes a site's atoms differ, the largest is given. An NQR line leaves out the hyperfine field of that order, which would split it.", "The remaining notes are on the crystal's structure and ground state.", "r²SCAN puts the magnetic metals Cr, Fe and Co too low in energy beside many of their compounds, so one that has been made can seem unstable, most of all where that element is among its competing phases.", "r²SCAN can give a metal moments that are too large, or that the real one lacks, and can choose the wrong order."], "caution": "Some of these results are doubtful; see the notes after them.", "structure": {"cell": {"a": 5.068, "c": 24.23}, "sites": [["Y", "3a", 0, 0, 0], ["Y", "3a", 0, 0, 0.1265], ["Y", "3a", 0, 0, 0.498], ["Hf", "3a", 0, 0, 0.624], ["Co", "3a", 0, 0, 0.3115], ["Co", "3a", 0, 0, 0.8115], ["Co", "9b", 0.164, 0.836, 0.8984], ["Co", "9b", 0.1703, 0.8297, 0.3918]], "relaxed_in": "r²SCAN", "starting_structure": "a calculated one from the Alexandria database"}, "values": {"sites": {"Y1": {"Vzz_1e21_V_per_m2": 4.04, "asymmetry": 0.0}, "Y2": {"Vzz_1e21_V_per_m2": -0.47, "asymmetry": 0.0}, "Y3": {"Vzz_1e21_V_per_m2": -2.61, "asymmetry": 0.0}, "Hf": {"Vzz_1e21_V_per_m2": 1.8, "asymmetry": 0.0, "isotope": "177Hf", "quadrupole_coupling_size_MHz": 146, "highest_NQR_line_MHz": 31.4}, "Co1": {"Vzz_1e21_V_per_m2": 0.83, "asymmetry": 0.0, "Vzz_axis": "along c", "isotope": "59Co", "quadrupole_coupling_size_MHz": 8.44, "highest_NQR_line_MHz": 1.81}, "Co2": {"Vzz_1e21_V_per_m2": -3.77, "asymmetry": 0.0, "Vzz_axis": "along c", "isotope": "59Co", "quadrupole_coupling_size_MHz": 38.3, "highest_NQR_line_MHz": 8.21}, "Co3": {"Vzz_1e21_V_per_m2": -3.05, "asymmetry": 0.25, "Vzz_axis": "at 36° to its shortest bond (to Co)", "isotope": "59Co", "quadrupole_coupling_size_MHz": 31.0, "highest_NQR_line_MHz": 6.61}, "Co4": {"Vzz_1e21_V_per_m2": -3.28, "asymmetry": 0.2, "Vzz_axis": "at 38° to its shortest bond (to Co)", "isotope": "59Co", "quadrupole_coupling_size_MHz": 33.4, "highest_NQR_line_MHz": 7.12}}}, "ground_state": {"method": "r²SCAN", "program": "dft", "energy_above_hull_meV_per_atom": 76, "magnetic_order": "ferromagnetic"}, "notes_on_the_results": {"notes": ["By Löwdin's projections, Co2's d orbitals hold 7.81 electrons, and dxy + dx²−y² − (dxz + dyz)/2 − dz² is +0.07, with z along the axis of Vzz; Co3's d orbitals hold 7.81 electrons, and dxy + dx²−y² − (dxz + dyz)/2 − dz² is +0.07, with z along the axis of Vzz; Co4's d orbitals hold 7.82 electrons, and dxy + dx²−y² − (dxz + dyz)/2 − dz² is +0.09, with z along the axis of Vzz. These counts move charge from anions to cations, so they compare only between sites with like neighbours, and to about 0.03 electron. A positive imbalance makes Vzz more positive, but uneven p orbitals, which aren't counted, often outweigh it.", "At Y1, Y2, Y3 and Hf, a coarser mesh of k-points may change the gradient by up to a quarter, or by 0.04 × 10²¹ V/m² where it is small."]}, "run_times": {"this_property": ["r²SCAN single point with electric field gradients, 2 runs (12 atoms, spin-polarised): 65 s (1,323 k-points) and 1.9 min (500 k-points) on 16 vCPUs.", "r²SCAN single point (12 atoms, 500 k-points, spin-polarised): 48 s on 16 vCPUs (AMD EPYC).", "Together these used 61 vCPU-minutes."]}}